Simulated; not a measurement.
{"formula": "RhAl0.5Zn0.5", "space_group": "Pm-3m", "property": "random alloy", "of": {"alloy": "RhAl1-xZnx", "x": 0.5}, "method": {"name": "r²SCAN on a special quasirandom cell of 60 atoms, at 0 K and without the entropy of mixing", "program": "The DFT code, and icet 4.0 for the arrangement", "known_error": "We have no test on such alloys, and in our tests on eight alloys of two metals, the mixing energy missed the measured or fitted one by 17 meV per atom on average, and by 48 in Cu–Au."}, "notes": ["Neither end member was found to have moments, and the cell was calculated without spin.", "The distances are means over each shared site's 8 nearest atoms.", "The formation energy is relative to fcc Rh, fcc Al and hcp Zn."], "caution": "Some of these results are doubtful; see the notes after them.", "structure": {"cell": {"a": 2.979}, "sites": [["Rh", "1a", 0, 0, 0], [{"Al": 0.5, "Zn": 0.5}, "1b", 0.5, 0.5, 0.5]], "relaxed_in": "r²SCAN", "starting_structure": "one between the relaxed RhAl and RhZn, both begun in the structure of RhAl, which is a calculated one from the Materials Project"}, "values": {"mixing_energy_meV_per_atom": -55.8, "interaction_parameter_eV_per_shared_site": -0.446, "formation_energy_eV_per_atom": -0.857, "density_g_per_cm3": 9.37, "volume_Å3_per_atom": 13.21, "volume_above_vegards_law_percent": -0.3, "mean_nearest_neighbour_distances_Å": {"Rh–Al": 2.57, "Rh–Zn": 2.59}}, "ground_state": {"method": "r²SCAN", "program": "dft", "energy_above_hull_meV_per_atom": 8}, "notes_on_the_results": {"notes": ["Among measured and predicted phases the hull is of Rh2ZnAl (P4/mmm), and lies 64 meV per atom below the end members in this structure, from which the mixing energy is taken.", "The mixing energy takes the end members on the cell's own k-points, and would be −55.6 meV per atom with them on their usual meshes. In our tests on small cells of metals, the k-points left errors of up to 4 meV per atom in the mixing energy.", "The structure is the supercell's average, in RhAl's symmetry, and the atoms lie up to 0.05 Å from its sites. A learned potential took the relaxation's first steps, and DFT finished it.", "The crystal lies 8 meV per atom above another structure of this formula, one from OQMD in space group P4/mmm. That structure has a formation energy of −0.865 eV per atom and 13.2 Å³ per atom, and is listed with 4 atoms in its primitive cell. On its own mesh of k-points, that structure's gap is zero in r²SCAN."]}, "run_times": {"this_property": ["r²SCAN single point, 10 runs (2 atoms): from 2 s (2,048 k-points, light settings) to 24 s (4,200 k-points) on 4 vCPUs, summing to 86 s.", "r²SCAN single point (60 atoms, 140 k-points): 4.5 min on 16 vCPUs (AMD EPYC).", "r²SCAN relaxation, 4 runs (2 atoms): from 4 s to 9 s (both of those: 8,788 k-points, 4 steps) on 4 vCPUs, summing to 24 s.", "r²SCAN relaxation (60 atoms, 60 k-points, 5 steps): 3.5 min on 16 vCPUs (AMD EPYC).", "r²SCAN single point with band energies, 2 runs (2 atoms, 13×13×13 k-mesh, bands at 288 k-points): 3 to 5 s each on 4 vCPUs.", "The learned potential PET-MAD, first guess at the structure, which DFT may not use (2 atoms): 12 s on 4 vCPUs (AMD EPYC).", "The learned potential PET-MAD, relaxations of the shaken end members, with the choice of their supercell (60 atoms): 29 s on 4 vCPUs (AMD EPYC).", "icet and the learned potential PET-MAD, search for a special quasirandom structure, and its relaxation to start DFT from (60 atoms): 27 s on 4 vCPUs (AMD EPYC).", "Together these used 2.3 vCPU-hours.", "Its runs, timed or not, include those on its pure end members."]}}